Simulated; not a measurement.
{"formula": "SrTeCl6", "space_group": "R-3", "property": "spin–orbit splittings at the band edges", "method": {"name": "r²SCAN with spin–orbit coupling", "program": "dft", "known_error": "In our tests on 11 semiconductors with no atom heavier than tellurium, r²SCAN's split-off energies were typically 5% under the measured ones (in Carrier and Wei, arXiv:cond-mat/0403409), while its gaps are usually too narrow, and its spin splittings have had only one test against measurement (Sakano et al., arXiv:1205.3005)."}, "notes": ["The bands, and so the gap, were made self-consistent with spin–orbit coupling, with no atom moved.", "The crystal has an inversion, which with time reversal keeps every level twofold, so no band's spins are split.", "Coordinates of k are in the reciprocal axes of the conventional cell.", "The remaining notes are on the crystal's structure and ground state.", "The gap of a halide in r²SCAN+rVV10 is typically 25 to 35% too narrow, by our tests.", "With spin–orbit coupling a gap in r²SCAN+rVV10 is usually too narrow, so it needn't be nearer the real one than the gap without."], "structure": {"cell": {"a": 6.564, "c": 18.426}, "sites": [["Sr", "3a", 0, 0, 0], ["Te", "3b", 0, 0, 0.5], ["Cl", "18f", -0.0026, 0.3668, 0.0879]], "relaxed_in": "r²SCAN+rVV10", "starting_structure": "a calculated one from the Alexandria database"}, "values": {"r²SCAN_gap_without_the_coupling_eV": 3.21, "r²SCAN_gap_with_the_coupling_eV": 2.95, "valence_top_at": "near k = (0.36, 0.03, 0.25)", "conduction_bottom_at": "near k = (0.5, 0, 0.5)", "valence_spin_splitting_meV": 0, "valence_spin_splitting_coefficient_α_eV_Å": 0, "conduction_spin_splitting_meV": 0, "conduction_spin_splitting_coefficient_α_eV_Å": 0}, "ground_state": {"method": "r²SCAN+rVV10", "program": "dft", "energy_above_hull_meV_per_atom": 67, "magnetic_order": "none"}, "notes_on_the_results": {"notes": ["Without the coupling, the conduction edge at the zone-boundary point k = (0.5, 0, 0.5) has three levels within 395 meV. With it, the second pair of levels there lies 601 meV higher than the first, and the third 804 meV higher. The closest fit to one threefold level has a split-off energy of 636 meV. That doesn't count as a value, since levels so far apart may be unrelated, and fit by chance.", "Without the coupling, the valence edge isn't a threefold level that lies clear of the other bands, so it gets no split-off energy."]}, "run_times": {"this_property": ["r²SCAN single point, 2 runs (8 atoms): 7 s (50 k-points) and 17 s (196 k-points) on 4 vCPUs (Intel Xeon).", "r²SCAN single point with band energies, 3 runs (8 atoms, 50 k-points): from 14 s (bands at 52 k-points) to 16 s (bands at 65 k-points) on 4 vCPUs (Intel Xeon), summing to 45 s.", "r²SCAN+SOC single point with band energies (8 atoms, 50 k-points, with a search for the band edges over many further k-points): 10 s on 16 vCPUs (Intel Xeon).", "Together these used 7.3 vCPU-minutes."]}}